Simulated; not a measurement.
{"formula": "YFe2Si2", "space_group": "I4/mmm", "property": "pair of antisites", "of": {"defect": "Fe and Si on each other's sites", "charge": 0}, "method": {"name": "r²SCAN supercell, relaxed in a fixed cell", "program": "dft", "known_error": "It wasn't checked against measurement; in our tests larger cells changed it by up to 0.52 eV, and may change it by more where the two atoms aren't neighbours or leave their sites."}, "notes": ["Two nearby atoms of unlike elements, from among Fe, Si and Y, were exchanged in a ferromagnetic supercell of 60 atoms that repeats every 10.5 Å, and all atoms were relaxed in the fixed cell.", "The remaining notes are on the crystal's structure and ground state.", "r²SCAN can give a metal moments that are too large, or that the real one lacks, and can choose the wrong order."], "caution": "The crystal's structure or ground state is in some doubt; see the notes after the results.", "values": {"energy_to_exchange_two_nearby_atoms_eV": 2.37}, "structure": {"cell": {"a": 3.863, "c": 10.454}, "sites": [["Y", "2a", 0, 0, 0], ["Fe", "4d", 0, 0.5, 0.25], ["Si", "4e", 0, 0, 0.3857]], "relaxed_in": "r²SCAN", "starting_structure": "a calculated one from the Materials Project"}, "ground_state": {"method": "r²SCAN", "program": "dft", "energy_above_hull_meV_per_atom": 0, "magnetic_order": "ferromagnetic"}, "notes_on_the_results": {"notes": ["The cheapest pair that stays exchanged is Fe–Si (2.40 Å), whose exchange takes 2.37 eV.", "The mean distance to the atoms that were nearest to each site goes from 2.40 to 2.43 Å with Si on Fe's site (3 Si and 1 Fe) and from 2.40 to 2.38 Å with Fe on Si's site (2 Si and 3 Fe).", "The exchanged atoms' moments: Fe +2.4 μB, against +2.6 on its own site. Each is counted in a sphere whose size follows the atom's shortest bond, so part of a change can come from that. It changes the crystal's net moment by −1.02 μB.", "A learned potential (PET-OMat) gave DFT its first guesses, and found no other low minimum by pushing the atoms around this pair, leaving aside any in which it goes back. Also relaxed: Si–Y (4.03 Å), 6.70 eV higher. Si–Y (2.98 Å) doesn't count, since on relaxing one of the two atoms goes back to its own site. A further pair was relaxed only with that potential, which puts Fe–Y (3.25 Å) higher, though it can misrank them.", "The remaining notes are on the crystal's structure and ground state.", "Learned potentials relaxed some other structures of this formula and put them higher, and DFT didn't calculate them, so one may still be lower."]}, "run_times": {"this_property": ["The learned potential PET-OMat, relaxations of a supercell with an antisite pair, 2 runs (60 atoms): 37 s (3 defect positions) and 40 s (1 defect position) on 16 vCPUs (AMD EPYC).", "r²SCAN relaxation in a fixed cell, 6 runs (60 atoms, 16 k-points, spin-polarised): from 68 s (4 steps) to 4.6 min (15 steps) on 16 vCPUs, summing to 13 min.", "r²SCAN single point, 4 runs (spin-polarised): from 41 s (5 atoms, 2,160 k-points) to 9.2 min (60 atoms, 180 k-points) on 16 vCPUs (AMD EPYC), summing to 16 min.", "r²SCAN single point (5 atoms, 192 k-points, spin-polarised): 6 s on 4 vCPUs (AMD EPYC).", "Together these used 8.1 vCPU-hours.", "Its runs, timed or not, include those on the perfect crystal."]}}